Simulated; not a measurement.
{"formula": "BaF2", "space_group": "Fm-3m", "property": "surface energy and band edges", "of": {"face": "(1 1 1)", "termination": "F, with Ba at 0.89 Å beneath it as cut"}, "method": {"name": "r²SCAN on a slab, with HSE06 for the band edges that are marked so", "program": "dft", "known_error": "In our tests on ten faces, ionisation energies were on average 0.4 eV off in HSE06 and 0.8 in r²SCAN, and up to 1.1 and 1.7 too low (MgO), and seven faces' affinities 0.3 and 0.4 eV off on average, and up to 0.9 and 1.2; the surface energy is untested."}, "notes": ["The band edges are the crystal's own, and leave out the face's states in the gap.", "The cut breaks 12.0 Ba–F (2.68 Å) bonds per nm², for the two new faces together.", "The slab is bare and stoichiometric. A learned potential (PET-OMat) chose its cut and starting positions, from which r²SCAN relaxed it, with its middle held. A reconstruction may have been missed.", "The remaining notes are on the crystal's structure and ground state.", "The gap of a halide in r²SCAN is typically 25 to 35% too narrow, by our tests."], "caution": "Some of these results are doubtful; see the notes after them.", "structure": {"cell": {"a": 6.194}, "sites": [["Ba", "4a", 0, 0, 0], ["F", "8c", 0.25, 0.25, 0.25]], "relaxed_in": "r²SCAN", "starting_structure": "a measured one from the Crystallography Open Database", "slab": {"atoms": 18, "thickness_A": 21.5, "surface_cell": {"a": 4.38, "b": 4.38, "gamma": 120.0}}}, "values": {"surface_energy_J_per_m2": 0.35, "ionisation_energy_eV": 7.9, "electron_affinity_eV": 0.49, "ionisation_energy_hse06_eV": 8.93, "electron_affinity_hse06_eV": 0.16, "filled_surface_states_above_valence_top_eV": 0.27, "tensile_surface_stress_averaged_over_directions_N_per_m": 0.8, "outer_atoms_move_out_from_slab_middle_A": {"F": -0.11}}, "measured": ["Measured: surface energy 0.28 J/m² ((111) face, extrapolated to 0 K, cleavage or contact angle).", "Measured: surface energy 0.28 J/m² (single crystal, (111) face, low temperature, cleavage)."], "ground_state": {"method": "r²SCAN", "program": "dft", "energy_above_hull_meV_per_atom": 0, "magnetic_order": "none"}, "notes_on_the_results": {"notes": ["The gap is wider than any in our tests, so the band edges may be off by more than in those."]}, "run_times": {"this_property": ["The learned potential PET-OMat, first guess at the structure, which DFT may not use (3 atoms): 16 s on 4 vCPUs (AMD EPYC).", "The learned potential PET-OMat, screening and relaxations of candidate slabs, 3 runs (at most 128 atoms): from 30 s (1 face) to 53 s (7 faces) on 16 vCPUs (AMD EPYC), summing to 2.0 min.", "r²SCAN relaxation in a fixed cell, 2 runs (16 k-points, cell with vacuum): 11 s (12 atoms, 4 steps) and 12 s (18 atoms, 2 steps) on 4 vCPUs (AMD EPYC).", "r²SCAN relaxation in a fixed cell, 6 runs (cell with vacuum): from 10 s (21 atoms, 12 k-points, 5 steps) to 37 s (60 atoms, 8 k-points, 4 steps) on 16 vCPUs (AMD EPYC), summing to 2.1 min.", "r²SCAN single point, 12 runs: from 5 s (3 atoms, 175 k-points) to 30 s (30 atoms, 20 k-points, cell with vacuum) on 4 vCPUs (AMD EPYC), summing to 2.7 min.", "r²SCAN single point, 4 runs (cell with vacuum): from 16 s (42 atoms, 10 k-points) to 40 s (60 atoms, 10 k-points) on 16 vCPUs (AMD EPYC), summing to 91 s.", "r²SCAN single point with band energies, 2 runs: 4 s (3 atoms, 5×5×5 k-mesh, bands at 1 k-point) and 18 s (18 atoms, 25 k-points, bands at 16 k-points, cell with vacuum) on 4 vCPUs (AMD EPYC).", "r²SCAN single point with band energies, 3 runs (cell with vacuum): from 23 s (30 atoms, 20 k-points, bands at 26 k-points) to 50 s (60 atoms, 10 k-points, bands at 21 k-points) on 16 vCPUs (AMD EPYC), summing to 1.8 min.", "HSE06 single point with band energies (3 atoms, 5×5×5 k-mesh, bands at 2 k-points): 7 s on 16 vCPUs (AMD EPYC).", "HSE06 single point, 4 runs (cell with vacuum): from 20 s (12 atoms, 9 k-points) to 8.2 min (42 atoms, 3 k-points) on 16 vCPUs (AMD EPYC), summing to 17 min.", "Together these used 6.7 vCPU-hours.", "These runs were for 4 cuts of its faces together."]}}